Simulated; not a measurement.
{"formula": "Tl2InGaBr6", "space_group": "R-3", "property": "band gap", "method": {"name": "HSE06, without phonons or spin–orbit coupling, but for the values that name the coupling", "program": "dft", "known_error": "In our tests on 150 semiconductors to which it gave 1 to 4 eV, HSE06 missed the measured gap by 0.3 eV on average, and was up to about 1 eV too narrow in ionic ones."}, "notes": ["The change that spin–orbit coupling makes to the gap is from HSE06 made self-consistent with it.", "In our tests on five halides of Tl or Pb, HSE06's gap with the coupling was 0.4 to 1.0 eV narrower than the measured one.", "Coordinates of k are in the reciprocal axes of the conventional cell."], "caution": "The crystal's structure or ground state is in some doubt; see the notes after the results.", "structure": {"cell": {"a": 7.979, "c": 17.825}, "sites": [["Tl", "6c", 0, 0, 0.2393], ["In", "3a", 0, 0, 0], ["Ga", "3b", 0, 0, 0.5], ["Br", "18f", 0.0302, 0.431, 0.753]], "relaxed_in": "r²SCAN+rVV10", "starting_structure": "a calculated one from the Alexandria database"}, "values": {"band_gap_eV": 2.03, "gap_type": "indirect", "valence_top_at": "zone-boundary point k = (0, 0.5, 1)", "conduction_bottom_at": "zone-boundary point k = (0.5, 0, 0.5)", "least_direct_gap_eV": 2.45, "least_direct_gap_at": "zone-boundary point k = (0.5, 0, 0.5)", "band_gap_with_spin_orbit_eV": 2.02, "least_direct_gap_with_spin_orbit_eV": 2.43}, "ground_state": {"method": "r²SCAN+rVV10", "program": "dft", "energy_above_hull_meV_per_atom": 76, "band_gap_eV": 1.64, "band_gap_with_spin_orbit_eV": 1.63, "magnetic_order": "none"}, "notes_on_the_results": {"notes": ["The remaining notes are on the crystal's structure and ground state.", "The crystal's relaxation moved far from the starting structure.", "The crystal's relaxation began in space group R3 with 10 atoms in the primitive cell, and ended within 0.03 Å of the higher symmetry of space group R-3."]}, "run_times": {"this_property": ["HSE06 single point with band energies, 2 runs (10 atoms): 13 s (16 k-points, bands at 1 k-point) and 35 s (3×3×3 k-mesh, bands at 3 k-points) on 16 vCPUs (Intel Xeon).", "HSE06+SOC single point with band energies (10 atoms, 16 k-points, bands at 1 k-point): 2.6 min on 16 vCPUs (Intel Xeon).", "Together these used 54 vCPU-minutes."]}}